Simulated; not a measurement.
{"formula": "FeTaNbO6", "space_group": "P4_2nm", "property": "magnetic ordering temperature, exchange couplings and magnons", "method": {"name": "r²SCAN+U (U = 2.5 eV on Fe) fit to collinear orders' energies, with a classical Monte Carlo", "program": "The DFT code and UppASD 6.0.2", "known_error": "On oxides and fluorides with a U it was mostly too low, and came within a quarter of the measured ordering temperature for 7 of 9 in our first test but only 1 of 11 in a second, where it gave 0.1 to 2 times the measured one, and it was far too high for a ferromagnetic iodide."}, "notes": ["These values belong to the calculated collinear order, which may well not be the real one, and another order would have others.", "The couplings are from the energies of collinear orders, with the relaxed crystal held. 14 runs were made, in cells of up to 36 atoms. The k-meshes have 24 to 75 points.", "The model leaves out anisotropy, which can hold a collinear order against a small gain.", "The Curie–Weiss temperature is much rougher than an ordering temperature, and can have the wrong sign where couplings compete.", "A coupling's neighbours are the number of such pairs that an atom of its first site has, on average.", "With the same couplings, quantum spins S would have mean-field and Curie–Weiss temperatures (S + 1)/S times as large as these classical ones.", "With a U the couplings and magnons may still be too strong. Classical spins order too low, which can hide that in the temperature.", "The values leave out spin–orbit coupling.", "The remaining notes are on the crystal's structure and ground state.", "In our tests on oxides, the gap in r²SCAN with a U missed measured ones by 0.5 eV on average, and was about as often too wide as too narrow.", "r²SCAN+U can choose the wrong magnetic order, or give one to a crystal that really has none."], "caution": "Some of these results are doubtful; see the notes after them.", "values": {"neel_temperature_K": null, "mean_field_temperature_K": null, "curie_weiss_temperature_K": -5.9, "model_keeps_the_order": false, "magnon_bandwidth_meV": null, "mean_spins_with_what_they_induce_μB": {"Fe": 4.0}, "chief_couplings": [{"pair": "Fe–Fe", "distance_Å": 4.77, "neighbours": 4, "spins": "half opposed", "J_meV": 0.1}, {"pair": "Fe–Fe", "distance_Å": 5.7, "neighbours": 8, "spins": "half opposed", "J_meV": 0.24}, {"pair": "Fe–Fe", "distance_Å": 6.75, "neighbours": 2, "spins": "opposed", "J_meV": -1.92}, {"pair": "Fe–Fe", "distance_Å": 9.19, "neighbours": 2, "spins": "parallel", "J_meV": -0.01}]}, "structure": {"cell": {"a": 4.773, "c": 9.19}, "sites": [["Fe", "2a", 0, 0, 0], ["Ta", "2a", 0, 0, 0.3318], ["Nb", "2a", 0, 0, 0.6706], ["O", "4c", 0.1887, 0.1887, 0.5], ["O", "4c", 0.2065, 0.2065, 0.1801], ["O", "4c", 0.2071, 0.2071, 0.821]], "relaxed_in": "r²SCAN+U (U = 2.5 eV on Fe)", "starting_structure": "a calculated one from the Alexandria database"}, "ground_state": {"method": "r²SCAN+U", "program": "dft", "energy_above_hull_meV_per_atom": 12, "magnetic_order": "antiferromagnetic"}, "notes_on_the_results": {"notes": ["They are fitted to E = −Σ J e·e over pairs of unit vectors, so a positive J favours parallel spins. There are 5 couplings, out to 9.2 Å, which take in those of longer bonds. The fit has no separate term for 3 bonds within that reach. The fit misses the energies by 0.00 meV per spin, where those energies span 4.6 meV per spin.", "All of one atom's couplings add up to: Fe +3.83 meV. In such a sum each counts as positive where it favours this order. In the model, parallel spins lie 2.7 meV per spin above this order, with the structure held.", "Cooled in UppASD, the model ends in a spiral or canted state, 0.06 meV per spin below this order. That gain is 3.1% of the cooled state's energy. In that state the Fe–Fe pairs at 5.70 Å that are opposed in this order have a mean cosine of +0.12, and the Fe–Fe pairs at 5.70 Å that are parallel in this order have a mean cosine of +0.12.", "In a classical Monte Carlo (UppASD) the cooled state orders at 2.1 K, against 15 K in mean field. Since that state isn't the collinear order that was calculated, neither of its temperatures is given as a value. In one direction its order has next to no stiffness, since its layers or chains are hardly coupled or since couplings cancel, and a lone layer or chain of such spins never quite orders. So the Monte Carlo's figure is only an estimate: the temperature at which the order spreads across the finite sample that was simulated, or across one of its layers. Whether and where the real crystal orders would depend on its anisotropy and on quantum fluctuations, which are left out."]}, "run_times": {"this_property": ["r²SCAN+U single point, 5 runs (36 atoms, spin-polarised): from 27 s (24 k-points) to 61 s (32 k-points) on 16 vCPUs (AMD EPYC), summing to 3.0 min.", "r²SCAN+U single point, 9 runs (spin-polarised): from 24 s (18 atoms, 75 k-points) to 64 s (36 atoms, 36 k-points) on 4 vCPUs (AMD EPYC), summing to 7.6 min.", "UppASD, classical Heisenberg Monte Carlo temperature scan with the model's ground state (4 spins and 32 couplings per cell, supercells of some thousands of spins): 36 s on 16 vCPUs (Intel Xeon).", "Together these used 87 vCPU-minutes."]}}